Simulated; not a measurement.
{"formula": "Sc3MgC", "space_group": "Pm-3m", "property": "shifts of the vibrations at Γ with pressure", "method": {"name": "harmonic modes at Γ, from force constants by displacements in r²SCAN, in cells with 2% less and more volume, with the shape and atoms relaxed, in the same magnetic order", "program": "The DFT code, with our own scripts for the modes and their slopes", "known_error": "In our only test on a metal, Sb, the slope was nearly twice the measured one, while in 14 insulators without moments, half of 62 measured slopes, all under 10 cm⁻¹ per GPa, were met within 0.4."}, "notes": ["A Grüneisen parameter is −d ln ν/d ln V, and a slope is that times the frequency over the bulk modulus, both at zero pressure and 0 K.", "In our tests on 20 non-magnetic metals in r²SCAN, 1.5 times the k-points along each axis changed the highest line's Grüneisen parameter by 3% or less in 18, and by 10 and 14% in the other two.", "In our tests, two codes' Grüneisen parameters differed by up to 0.15 for lines above 170 cm⁻¹, and mostly by up to 0.4 for those from 90 to 150, and none under 90 was compared.", "The k-points can move a metal's low modes far: in our tests a denser mesh raised one by half in one metal, and made a large imaginary one real in another."], "caution": "Some of these results are doubtful; see the notes after them.", "values": {"highest_mode_slope_cm-1_per_GPa": 7.6, "highest_mode_gruneisen_parameter": 1.77, "least_gruneisen_parameter_of_modes_from_50_cm-1": 0.43, "modes": [{"frequency_cm-1": 191, "symmetry": "T2u", "allowed_in": "neither Raman nor infrared", "gruneisen_parameter": 0.43, "slope_cm-1_per_GPa": 0.9, "kinetic_energy_and_motion": "Sc 100%"}, {"frequency_cm-1": 224, "symmetry": "T1u", "allowed_in": "infrared", "gruneisen_parameter": 1.14, "slope_cm-1_per_GPa": 2.9, "kinetic_energy_and_motion": "Mg 65%, Sc 33%"}, {"frequency_cm-1": 264, "symmetry": "T1u", "allowed_in": "infrared", "gruneisen_parameter": 1.68, "slope_cm-1_per_GPa": 5.0, "kinetic_energy_and_motion": "Sc 79%, Mg 21%"}, {"frequency_cm-1": 377, "symmetry": "T1u", "allowed_in": "infrared", "gruneisen_parameter": 1.77, "slope_cm-1_per_GPa": 7.6, "kinetic_energy_and_motion": "C 91%; stretches Sc–C"}], "bulk_modulus_GPa": 88}, "structure": {"cell": {"a": 4.608}, "sites": [["Sc", "3c", 0, 0.5, 0.5], ["Mg", "1a", 0, 0, 0], ["C", "1b", 0.5, 0.5, 0.5]], "relaxed_in": "r²SCAN", "starting_structure": "a calculated one, made by putting other elements into a structure from the Materials Project or the Crystallography Open Database and relaxing it with the learned potential PET-OMat"}, "ground_state": {"method": "r²SCAN", "program": "dft", "energy_above_hull_meV_per_atom": 0, "magnetic_order": "ferromagnetic"}, "notes_on_the_results": {"notes": ["If it's really a metal, free electrons largely hide the infrared lines.", "A separate calculation of its harmonic spectrum, by frozen waves, found no imaginary mode at its own wavevectors.", "The remaining notes are on the crystal's structure and ground state.", "DFT often gives a metal weak moments that the real one lacks, so this one's may not be real."]}, "run_times": {"this_property": ["r²SCAN relaxation in a fixed cell, 3 runs (5 atoms, 11×11×11 k-mesh, spin-polarised, 1 step): 6 to 8 s each on 16 vCPUs (AMD EPYC), summing to 21 s.", "r²SCAN finite-difference Γ-point phonons with their ground state, 3 runs (5 atoms, 11×11×11 k-mesh, spin-polarised): 28 s to 5.5 min each on 16 vCPUs, summing to 6.5 min.", "Together these used 1.8 vCPU-hours."]}}